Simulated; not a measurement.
{"formula": "Mg2ZrIn4", "space_group": "I4/mmm", "property": "Bader charges", "method": {"name": "r²SCAN, with Bader's analysis of the density", "program": "our DFT code", "known_error": "In our tests on over 100 crystals, our DFT code's and VASP's mean charges of an element differed by 0.01 e in the median, and by about 0.3 e at most, in perchlorates, where our DFT code's match a calculation with all the electrons."}, "notes": ["A Bader charge is not an oxidation state: in a salt it's usually smaller, and in an alloy it also counts how the atoms share the space.", "Our own script averages the atoms' charges, and gives any maximum of the density on a bond between two like atoms of a non-metal or metalloid to those atoms.", "Electrons between the atoms, as in an electride, count as an atom's unless the density has a maximum there."], "structure": {"cell": {"a": 6.344, "c": 8.372}, "sites": [["Mg", "4c", 0, 0.5, 0], ["Zr", "2a", 0, 0, 0], ["In", "8f", 0.25, 0.25, 0.25]], "relaxed_in": "r²SCAN", "starting_structure": "a calculated one from the Alexandria database"}, "values": {"mean_charges_e": {"Mg": 1.45, "Zr": 0.87, "In": -0.94}, "mean_basin_volumes_Å3": {"Mg": 7.7, "Zr": 19.5, "In": 33.4}}, "ground_state": {"method": "r²SCAN", "program": "our DFT code", "energy_above_hull_meV_per_atom": 0, "magnetic_order": "none"}, "run_times": {"this_property": ["Our DFT code, r²SCAN single point with Bader charges (7 atoms, 8×8×8 k-mesh): 20 s on 4 vCPUs (AMD EPYC)."]}}